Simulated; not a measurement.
{"formula": "ScWN3", "space_group": "P2_1/m", "property": "large polarons", "method": {"name": "r²SCAN, by Fröhlich's model and Feynman's solution of it, from the band masses, the Born charges and the vibrations at Γ", "program": "dft", "known_error": "In our tests on six simple semiconductors and halides, the electrons' coupling lay within 20% of the value that follows from measurements in five (listed by Devreese, arXiv:cond-mat/0004497) and was half of it in CuCl (whose measured phonon we took from memory), and holes, edges of d or f bands and compounds of Pb, Bi or Po weren't tested."}, "notes": ["Spin–orbit coupling is left out. Where an edge is made of the levels of W, other than s levels, it can change that carrier's mass severalfold, and the other values change with the mass.", "Masses are in electron masses, at the polar phonons' energy from each band edge, and α is the Fröhlich coupling. The model leaves out short-range forces, which can trap a carrier whatever its α.", "The remaining notes are on the crystal's structure and ground state.", "The gap in r²SCAN is typically 20 to 30% too narrow, by our tests."], "caution": "Some of these results are doubtful; see the notes after them.", "structure": {"cell": {"a": 5.458, "b": 3.319, "c": 7.559, "beta": 99.1}, "sites": [["Sc", "2e", 0.2328, 0.25, 0.4198], ["W", "2e", 0.3237, 0.25, 0.8229], ["N", "2e", 0.0397, 0.25, 0.6559], ["N", "2e", 0.5338, 0.25, 0.654], ["N", "2e", 0.6948, 0.25, 0.0559]], "relaxed_in": "r²SCAN", "starting_structure": "a calculated one from the Alexandria database"}, "values": {"electron_frohlich_coupling": 0.911, "electron_polaron_binding_meV": 68, "electron_polaron_mass_m_e": 0.66, "hole_frohlich_coupling": 1.14, "hole_polaron_binding_meV": 85, "hole_polaron_mass_m_e": 1.1, "mean_longitudinal_polar_phonon_meV": 75}, "ground_state": {"method": "r²SCAN", "program": "dft", "energy_above_hull_meV_per_atom": 28, "magnetic_order": "none"}, "notes_on_the_results": {"notes": ["ε∞ is 7.75 and ε₀ is 22.2, and 1/ε∞ − 1/ε₀, as a mean over directions, is 0.0831. The longitudinal polar modes that screen most lie between 30 and 118 meV. One mean stands for them only roughly.", "Electrons, at Γ: the conductivity mass is 0.55, and α uses ⟨√m⟩² = 0.58. Summed over the polar modes, α is 0.91, and with a mean phonon of 73 meV the length √(ħ/2mω) is 9.5 Å. The polaron is bound by 67.7 meV, and its mass is 0.66. By direction and band, the masses run from about 0.28 to 0.90 or more, so one mass stands for them only roughly.", "Holes, at Γ: the conductivity mass is 0.80, and α uses ⟨√m⟩² = 0.93. Summed over the polar modes, α is 1.14, and with a mean phonon of 74 meV the length √(ħ/2mω) is 7.5 Å. The polaron is bound by 85.1 meV, and its mass is 1.1. With the band's anisotropy, the coupling adds to the polaron's mass, to first order, as α = 1.53 would in a round band. By direction and band, the masses run from about 0.34 to 5.0 or more, so one mass stands for them only roughly.", "Each band within 0.12 eV of an edge is calculated out to 0.4 Å⁻¹ from it, and interpolated smoothly between the calculated directions. The conductivity mass is from the carriers' mean squared speed in those bands, by Boltzmann's weights. Their kT is set to two fifths of the phonons' energy, so that a parabolic band's current would be carried at that energy.", "For the coupling and the range of masses, a band is taken as a parabola in each direction, which understates α and the polaron's mass where it flattens further out. Where it doesn't reach the phonons' energy, the parabola is fitted where it comes nearest to that, and is rough. In the coupling, a split-off band counts by its Boltzmann factor at 300 K, or is left out if it's over 0.04 eV away and flat in some direction. A polaron's mass is the conductivity mass times the factor that Feynman's whole solution gives for the ellipsoid that best fits its band.", "With so narrow a calculated gap, ε∞ and a light band's mass can be far off, and the polarons' values with them."]}, "run_times": {"this_property": ["r²SCAN DFPT Γ-point phonons, permittivity and Born charges with their ground state (10 atoms, 168 k-points, further k-points of its own for the field's response): 91 s on 16 vCPUs (Intel Xeon).", "r²SCAN single point with band energies (10 atoms, 72 k-points, bands at 105 k-points): 22 s on 4 vCPUs (Intel Xeon).", "r²SCAN single point with band energies (10 atoms, 72 k-points, bands at 169 k-points): 33 s on 4 vCPUs (Intel Xeon).", "Together these used 28 vCPU-minutes."]}}